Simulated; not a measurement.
{"formula": "LuCu2O4", "space_group": "C2/c", "property": "band gap and magnetic moments under pressure", "method": {"name": "r²SCAN, from cells of slightly less and more volume with the shape and atoms relaxed, at 0 K", "program": "dft", "known_error": "In our tests of r²SCAN on nine mostly stiff crystals without moments, the gap's dE/d ln V was on average 1.0 eV from the measured one and its dE/dP 7 meV per GPa, though a soft crystal's error per GPa can be many times that, and those tests say nothing of a magnet's slopes."}, "notes": ["The remaining notes are on the crystal's structure and ground state.", "r²SCAN can choose the wrong magnetic order, or give one to a crystal that really has none."], "caution": "Some of these results are doubtful; see the notes after them.", "values": {"gap_slope_with_pressure_meV_per_GPa": -4.5, "gap_slope_with_log_volume_eV": 0.8, "least_direct_gap_slope_with_log_volume_eV": 0.68, "log_moment_slope_with_log_volume": 0.19, "hydrostatic_bulk_modulus_GPa": 179}, "structure": {"cell": {"a": 7.744, "b": 9.488, "c": 5.533, "beta": 133.65}, "sites": [["Lu", "4e", 0, 0.3752, 0.25], ["Cu", "4a", 0, 0, 0], ["Cu", "4c", 0.25, 0.25, 0], ["O", "8f", 0.1561, 0.1793, 0.2026], ["O", "8f", 0.2055, 0.4259, 0.0966]], "relaxed_in": "r²SCAN", "starting_structure": "a guess, made by putting other elements into another crystal's structure, and relaxing or resizing it with learned potentials"}, "ground_state": {"method": "r²SCAN", "program": "dft", "energy_above_hull_meV_per_atom": 0, "band_gap_eV": 0.37, "magnetic_order": "antiferromagnetic"}, "notes_on_the_results": {"notes": ["With 1% less and more volume (steps of 0.01 in ln V), and the shape and atoms relaxed, in the same magnetic order, the pressure changes by +1.83 and −1.76 GPa, which is a bulk modulus of 179 GPa. Each 1% of volume changes a by 0.40%, b by 0.20% and c by 0.37%, and the angles too.", "The r²SCAN gap changes by −8 meV when squeezed and by +8 meV when stretched, so dE/d ln V is 0.80 eV and dE/dP is −4.5 meV per GPa.", "The least direct gap changes by −7 meV when squeezed and by +7 meV when stretched, so its dE/d ln V is 0.68 eV and its dE/dP is −3.8 meV per GPa.", "The integral of the spin density's size, which is 0.15 μB per atom, changes by −0.19% when squeezed and by +0.19% when stretched, so d ln m/d ln V is 0.19.", "A slope of under 1 eV in the volume is within the method's error, so even its sign is unsure.", "The remaining notes are on the crystal's structure and ground state.", "Without a U, the gap in r²SCAN of a compound with moments on an open d shell can be several times too narrow."]}, "run_times": {"this_property": ["r²SCAN relaxation in a fixed cell, 7 runs (14 atoms, 245 k-points, spin-polarised): from 54 s (1 step) to 4.4 min (5 steps) on 16 vCPUs (AMD EPYC), summing to 17 min.", "r²SCAN single point with band energies, 3 runs (14 atoms, 245 k-points, bands at 73 k-points, spin-polarised): 43 to 66 s each on 16 vCPUs, summing to 2.6 min.", "Together these used 5.3 vCPU-hours."]}}